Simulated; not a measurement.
{"material": "amorphous SiO₂/largely crystalline HfO₂ with an oxide layer of 75% Zr and 25% Mg", "family": "dipole layers between amorphous silica and largely crystalline hafnia", "design": {"dopant": "Mg", "codopant": "Zr", "share": 75}, "added_cations_1e14_per_cm2": {"Mg": 1.81, "Zr": 5.44}, "method": "Learned potentials made this structure. NEP89 quenched the two films, and PET-MAD relaxed them, and then, with every mass set to 25 u, melted the middle of the stack at 5000 K, held it at 3200 K for 4.5 ps, cooled it to 1400 K in 9 ps and then to 100 K, and relaxed it. r²SCAN at 500 eV (PAW, Γ point, dipole correction) then relaxed it for up to 12 steps, towards 0.12 eV/Å. Atoms tagged 0 stayed where the potentials put them, and those tagged 2 moved as one body. The undoped stacks' and crystalline oxides' values were calculated beforehand in the DFT code, with the same PAW files. A threshold shift is the vacuum step of a blank, which is the same stack with a layer of HfO₂, less this stack's.", "check_against_measurements": "This method missed its check: for six elements, differences between mean shifts were 0.32 V off, where 0.25 was allowed and predicting no change gives 0.44. That supports a large change's direction, and not its size. The other quantities are unchecked. No measured shift was compared for Zr.", "limits": "There is no silicon channel, gate metal or fixed charge, and the layer was put at the interface by hand. The potentials have no explicit long-range electrostatics. PET-MAD's energies favour large dipoles more than r²SCAN's do, so it probably exaggerates differences between layers. The slab's free faces can set its gap. The melt's height is fixed by an assumed volume for each oxide, which the added thickness mostly repeats.", "note": "This is one small glass. Its step scatters from glass to glass by 0.6 to 1.2 V, depending on the layer, so only the mean of many is a prediction. A state's shares are as the DFT code divides it among the atoms, and another division would give other shares.", "zero_of_the_shifts": "The blank only adds HfO₂ to HfO₂, which should shift nothing, yet its vacuum step lies 0.26 ± 0.05 V from that of the stack with no layer, for an unknown cause. So the zero of these shifts is unsure by about that much, and those from the blank were mostly more negative than the measured ones. This layer's mean shift is negative from the blank and positive from the stack with no layer, so the calculation doesn't show which way it moves a threshold.", "threshold_shift_of_all_cells_V": {"mean": -0.092, "standard_error": 0.061, "cells": 128, "mean_from_the_stack_with_no_layer": 0.173}, "r2SCAN": {"vacuum_step_hafnia_less_silica_eV": -1.096, "slab_gap_eV": 4.271, "highest_filled_state_shares": {"Si": 0.01, "O": 0.95, "Hf": 0.01, "Zr": 0.03, "Mg": 0.01}, "lowest_empty_state_shares": {"Si": 0.0, "O": 0.47, "Hf": 0.53, "Zr": 0.0, "Mg": 0.0}, "threshold_shift_V": -0.444, "largest_force_left_eV_per_angstrom": 0.32, "dopants": {"Mg": {"effective_coordination_number": 4.25, "oxygen_bond_angstrom": 1.989, "share_of_its_oxygens_on_Si": 0.33, "share_of_its_oxygens_on_Hf": 0.33}, "Zr": {"effective_coordination_number": 5.45, "oxygen_bond_angstrom": 2.091, "share_of_its_oxygens_on_Si": 0.35, "share_of_its_oxygens_on_Hf": 0.58}}, "Si_O_Si_bridges": 43, "oxygens_on_one_Si": 10, "O_O_bonds": 0}, "structure_from_the_learned_potentials": {"cell_angstrom": [10.5, 10.5, 30.0], "elements": "Si O Si O O O O Si Si Si O Si Si O O O O O Si O O O Si Si O O Si O O Si Si O Si O O O O O Si O O Si O O O O O Si Si O O O O Si Si O O O O O O Si Si O O O O Si O Si O O O Hf Hf O Hf Hf O Hf Hf O O O O O O O O O Hf Hf Hf O O O O O O O Hf Hf Hf Hf O O O O Hf O O O Hf O O Hf O O O O O Hf O O O O O Hf O O O O Hf O Hf Hf Hf Hf O O O O O Hf O Zr Mg Mg Zr O O O O O O O Zr O Zr O O O O O Zr Zr", "tags": "1111100100001101100111010101011000010011100001010010110000011100101110112221112112112111112221111212111212121111121222121121221211121111121112211111111111111111111111", "positions_angstrom": [[6.33, 6.882, 10.0], [7.99, 9.739, 12.429], [1.825, 4.296, 10.992], [3.503, 0.855, 12.659], [7.153, 0.283, 10.224], [4.228, 0.771, 6.433], [3.615, 0.023, 8.788], [10.339, 6.463, 10.623], [8.544, 1.323, 6.549], [1.654, 8.799, 7.053], [7.317, 7.693, 6.53], [6.32, 3.353, 6.585], [7.715, 5.902, 12.145], [6.8, 2.948, 10.64], [10.498, 6.438, 8.974], [6.333, 5.908, 11.287], [8.796, 6.29, 11.002], [3.289, 8.769, 6.884], [4.272, 9.977, 7.403], [5.407, 9.551, 12.135], [10.353, 0.313, 13.041], [5.453, 5.104, 14.556], [1.027, 1.058, 6.264], [5.558, 2.966, 9.605], [3.034, 5.487, 8.45], [4.312, 2.126, 10.312], [7.544, 6.204, 7.173], [2.244, 8.929, 12.708], [8.376, 9.32, 8.413], [5.251, 3.497, 14.541], [7.172, 3.035, 12.214], [3.107, 3.1, 7.559], [0.102, 6.146, 7.394], [7.594, 2.522, 6.0], [7.888, 10.376, 6.133], [8.279, 1.86, 12.45], [9.104, 5.886, 6.866], [1.35, 9.315, 8.595], [3.131, 1.695, 11.387], [9.631, 0.212, 10.572], [0.523, 5.155, 11.368], [2.081, 4.222, 8.094], [1.308, 1.248, 7.87], [0.946, 4.78, 7.087], [2.177, 1.953, 5.486], [2.249, 2.997, 11.846], [8.712, 1.345, 8.193], [6.732, 9.598, 11.302], [7.343, 9.203, 7.133], [6.665, 4.953, 6.592], [5.855, 2.874, 13.131], [1.139, 9.95, 6.006], [0.286, 1.013, 17.407], [3.985, 5.63, 9.712], [8.544, 0.18, 9.317], [5.803, 9.532, 7.525], [6.145, 2.661, 8.063], [0.892, 7.412, 6.745], [7.179, 6.339, 8.752], [7.959, 4.381, 12.628], [1.5, 3.698, 9.503], [9.038, 0.494, 12.156], [2.012, 0.276, 8.981], [4.918, 3.121, 5.748], [3.072, 5.36, 11.023], [10.025, 1.533, 5.904], [1.944, 0.718, 10.539], [7.094, 1.543, 16.048], [5.073, 4.48, 9.492], [3.613, 2.255, 6.259], [4.745, 7.047, 9.648], [6.937, 8.296, 10.411], [2.129, 9.671, 22.665], [9.135, 7.999, 23.795], [0.396, 5.563, 22.187], [1.089, 7.364, 16.82], [9.153, 2.687, 21.507], [9.972, 2.891, 17.443], [9.145, 4.573, 22.692], [3.968, 5.201, 18.33], [5.608, 7.819, 20.051], [7.386, 6.754, 23.923], [5.744, 1.722, 19.784], [7.56, 1.13, 21.361], [5.633, 1.607, 23.369], [1.651, 9.433, 18.59], [7.439, 6.512, 19.888], [10.002, 7.723, 14.347], [1.06, 4.23, 17.405], [3.874, 8.724, 20.304], [3.876, 0.272, 23.202], [7.377, 0.271, 23.214], [5.633, 8.008, 23.789], [6.218, 9.074, 18.484], [3.865, 3.621, 21.127], [1.932, 1.806, 19.67], [4.222, 8.019, 17.098], [3.888, 9.194, 24.505], [3.123, 7.624, 14.615], [9.136, 1.603, 23.385], [0.35, 0.426, 19.395], [2.484, 9.036, 16.791], [3.844, 1.553, 19.12], [3.896, 5.566, 22.185], [4.535, 5.982, 20.159], [2.135, 1.607, 23.367], [7.815, 7.402, 16.184], [2.124, 7.1, 21.988], [7.694, 6.242, 17.821], [3.822, 1.154, 21.372], [7.24, 8.99, 20.699], [9.012, 10.037, 19.149], [2.096, 2.655, 21.615], [5.646, 4.58, 22.682], [9.452, 2.241, 19.324], [0.375, 0.269, 23.212], [5.626, 7.1, 21.983], [3.885, 6.752, 23.926], [3.898, 3.282, 18.214], [0.381, 9.189, 24.514], [6.618, 0.269, 15.134], [7.166, 0.195, 19.467], [7.375, 9.192, 24.514], [5.679, 8.428, 14.854], [2.145, 4.577, 22.684], [0.386, 6.748, 23.932], [7.386, 3.713, 21.132], [7.401, 5.564, 22.185], [6.723, 0.893, 17.511], [9.067, 4.826, 17.719], [0.203, 6.42, 20.207], [5.634, 9.672, 22.653], [2.054, 4.064, 15.413], [0.353, 9.086, 20.626], [0.475, 6.029, 18.174], [9.092, 8.142, 20.194], [5.65, 2.675, 21.617], [2.132, 8.003, 23.794], [3.753, 10.16, 15.447], [2.354, 6.406, 18.922], [0.26, 1.164, 21.403], [9.138, 7.096, 21.987], [9.129, 9.667, 22.668], [2.049, 8.05, 20.137], [9.364, 7.476, 18.251], [5.429, 9.788, 16.648], [9.914, 8.25, 16.314], [0.912, 9.699, 11.588], [7.765, 8.539, 14.499], [1.482, 5.37, 14.105], [8.973, 9.833, 15.574], [3.897, 0.102, 17.823], [8.639, 2.055, 16.063], [5.732, 5.834, 17.527], [3.68, 3.171, 14.723], [0.6, 2.644, 15.415], [3.919, 9.542, 13.556], [0.454, 7.729, 11.413], [4.678, 6.674, 15.528], [3.286, 5.416, 16.419], [6.148, 2.823, 15.732], [1.146, 9.696, 15.473], [0.4, 3.726, 21.149], [7.608, 6.998, 13.278], [10.429, 0.683, 15.27], [1.215, 7.296, 13.603]]}, "structure_after_r2SCAN": {"cell_angstrom": [10.5, 10.5, 30.0], "elements": "Si O Si O O O O Si Si Si O Si Si O O O O O Si O O O Si Si O O Si O O Si Si O Si O O O O O Si O O Si O O O O O Si Si O O O O Si Si O O O O O O Si Si O O O O Si O Si O O O Hf Hf O Hf Hf O Hf Hf O O O O O O O O O Hf Hf Hf O O O O O O O Hf Hf Hf Hf O O O O Hf O O O Hf O O Hf O O O O O Hf O O O O O Hf O O O O Hf O Hf Hf Hf Hf O O O O O Hf O Zr Mg Mg Zr O O O O O O O Zr O Zr O O O O O Zr Zr", "tags": "1111100100001101100111010101011000010011100001010010110000011100101110112221112112112111112221111212111212121111121222121121221211121111121112211111111111111111111111", "positions_angstrom": [[6.386, 6.873, 10.046], [8.247, 9.747, 12.366], [1.842, 4.337, 10.999], [3.433, 0.838, 12.647], [7.198, 0.303, 10.252], [4.228, 0.771, 6.433], [3.615, 0.023, 8.788], [10.41, 6.558, 10.609], [8.544, 1.323, 6.549], [1.654, 8.799, 7.053], [7.317, 7.693, 6.53], [6.32, 3.353, 6.585], [7.872, 5.907, 12.142], [6.94, 2.968, 10.554], [10.498, 6.438, 8.974], [6.433, 5.935, 11.367], [8.855, 6.353, 10.953], [3.289, 8.769, 6.884], [4.272, 9.977, 7.403], [5.617, 9.688, 12.25], [10.647, 0.255, 12.92], [6.008, 5.026, 14.431], [1.027, 1.058, 6.264], [5.624, 2.98, 9.614], [3.034, 5.487, 8.45], [4.387, 2.142, 10.364], [7.544, 6.204, 7.173], [2.609, 8.617, 12.669], [8.376, 9.32, 8.413], [5.818, 3.415, 14.486], [7.469, 3.003, 12.082], [3.107, 3.1, 7.559], [0.102, 6.146, 7.394], [7.594, 2.522, 6.0], [7.888, 10.376, 6.133], [8.637, 1.888, 12.267], [9.104, 5.886, 6.866], [1.35, 9.315, 8.595], [3.141, 1.733, 11.367], [9.737, 0.218, 10.442], [0.582, 5.24, 11.377], [2.081, 4.222, 8.094], [1.308, 1.248, 7.87], [0.946, 4.78, 7.087], [2.177, 1.953, 5.486], [2.262, 3.02, 11.852], [8.712, 1.345, 8.193], [6.898, 9.62, 11.348], [7.343, 9.203, 7.133], [6.665, 4.953, 6.592], [6.228, 2.717, 13.063], [1.139, 9.95, 6.006], [1.014, 0.97, 17.21], [4.014, 5.625, 9.7], [8.544, 0.18, 9.317], [5.803, 9.532, 7.525], [6.145, 2.661, 8.063], [0.892, 7.412, 6.745], [7.179, 6.339, 8.752], [8.186, 4.371, 12.529], [1.522, 3.704, 9.516], [9.331, 0.48, 12.034], [2.012, 0.276, 8.981], [4.918, 3.121, 5.748], [3.139, 5.33, 11.02], [10.025, 1.533, 5.904], [1.994, 0.732, 10.537], [7.83, 1.552, 15.882], [5.125, 4.49, 9.498], [3.613, 2.255, 6.259], [4.796, 7.032, 9.7], [6.961, 8.305, 10.467], [2.933, 9.672, 22.48], [9.939, 8.001, 23.611], [1.2, 5.564, 22.002], [1.628, 7.325, 16.384], [9.958, 2.687, 21.342], [10.685, 2.879, 17.253], [9.949, 4.575, 22.508], [4.68, 5.28, 18.148], [6.357, 7.916, 19.92], [8.19, 6.756, 23.738], [6.579, 1.801, 19.605], [8.365, 1.149, 21.19], [6.438, 1.609, 23.185], [2.369, 9.364, 18.336], [8.151, 6.516, 19.749], [10.356, 7.756, 14.292], [1.786, 4.215, 17.323], [4.646, 8.844, 20.18], [4.68, 0.274, 23.018], [8.182, 0.273, 23.029], [6.437, 8.009, 23.604], [7.03, 9.104, 18.355], [4.671, 3.64, 20.922], [2.724, 1.794, 19.498], [4.962, 8.019, 17.079], [4.692, 9.196, 24.321], [3.796, 7.722, 14.739], [9.94, 1.605, 23.201], [1.159, 0.424, 19.198], [3.219, 8.895, 16.564], [4.666, 1.654, 18.986], [4.7, 5.568, 22.001], [5.163, 6.113, 19.985], [2.939, 1.609, 23.183], [8.474, 7.44, 16.165], [2.928, 7.102, 21.804], [8.4, 6.214, 17.712], [4.645, 1.199, 21.203], [8.037, 9.034, 20.559], [9.82, 10.027, 18.988], [2.899, 2.658, 21.44], [6.45, 4.582, 22.498], [10.215, 2.211, 19.144], [1.179, 0.271, 23.028], [6.43, 7.101, 21.798], [4.69, 6.754, 23.741], [4.638, 3.374, 18.046], [1.185, 9.191, 24.329], [7.366, 0.272, 14.983], [7.99, 0.249, 19.289], [8.179, 9.194, 24.329], [6.397, 8.45, 14.921], [2.949, 4.579, 22.499], [1.19, 6.75, 23.748], [8.199, 3.731, 20.95], [8.205, 5.566, 22.0], [7.538, 0.906, 17.357], [9.798, 4.824, 17.542], [1.01, 6.368, 20.021], [6.439, 9.674, 22.469], [2.712, 4.069, 15.364], [1.171, 9.084, 20.461], [1.183, 6.037, 17.992], [9.869, 8.186, 20.064], [6.466, 2.691, 21.45], [2.936, 8.004, 23.609], [4.422, 10.185, 15.445], [3.051, 6.571, 18.569], [1.053, 1.157, 21.22], [9.943, 7.098, 21.803], [9.933, 9.668, 22.483], [2.863, 8.073, 19.954], [10.105, 7.445, 18.153], [6.166, 9.814, 16.57], [10.36, 8.245, 16.336], [1.254, 9.547, 11.649], [8.408, 8.588, 14.38], [2.055, 5.385, 14.099], [9.695, 9.89, 15.572], [4.762, 0.187, 17.773], [9.355, 2.106, 15.857], [6.452, 5.815, 17.323], [4.274, 3.058, 14.757], [1.28, 2.638, 15.313], [4.106, 9.638, 13.536], [0.483, 7.901, 11.19], [5.486, 6.682, 15.422], [3.98, 5.474, 16.27], [6.827, 2.801, 15.616], [1.961, 9.649, 15.046], [1.204, 3.718, 20.977], [7.887, 6.969, 13.325], [11.134, 0.645, 15.112], [1.763, 7.347, 14.069]]}, "run_times": ["melt and quench of 2 cells with the learned potential PET-MAD, 64 runs (166 atoms): 2,265 to 5,915 s each on 4 vCPUs (AMD EPYC, Intel Xeon).", "r²SCAN relaxation, 128 runs (166 atoms): 116 to 1,186 s each on 16 vCPUs (AMD EPYC, Intel Xeon).", "HSE06 single point, 4 runs (166 atoms): 663 to 795 s each on 16 vCPUs (AMD EPYC, Intel Xeon)."]}